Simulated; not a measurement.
{"material": "amorphous In₄₅Al₂₈Ga₂₇ oxide", "family": "amorphous oxide semiconductors", "design": {"base": "In", "second": "Ga", "second_percent": 27, "third": "Al", "third_percent": 28, "fourth": null, "fourth_percent": 0}, "nominal_atomic_percent": {"Al": 11.2, "Ga": 10.8, "In": 18.0, "O": 60.0}, "method": "One cell of this glass, which learned potentials quenched from the melt and DFT then relaxed. One cell's values scatter about the glass's. Springs kept the hot anions from pairing. So fast a quench leaves more disorder than a real glass has, and the composition may really crystallise or unmix. VASP then calculated the cells in r²SCAN+rVV10 at one k-point, without spin. A cell counts as relaxed if no force is over 0.15 eV/Å. A learned potential proposes how the ions follow a strain or a field, and directions in which it slides are pinned. That can leave one cell's modulus a fifth too high. The moduli are Voigt's averages, an upper bound. Neighbours are counted within 1.32 times the cation's usual distance to its three nearest anions, and their means are over the cations. The mean bond length averages each kind of bond's median. The formation energy is from the elements' crystals and molecules, whose runs had their own cutoff and k-meshes, with no correction. The electrons' responses are plain r²SCAN's. The spectrum is of independent electrons on a finer mesh, with the empty bands raised by HSE06's shift. Tauc's line is fitted where α is 30,000 to 200,000 per cm, and no gap is given where it ends well below the cells' lowest transitions. The index is at 633 nm, from ε∞ in a finite field, with that spectrum's dispersion.", "check_against_measurements": {"summary": "Against measurements on dense films and bulk glasses of oxides and oxynitrides, this method's mean error, and its root-mean-square error in a change, were: density 1% low and 5% (45 cases); Young's modulus 18% low and 21% (29 cases); index 1% high and 3% (34 cases); dielectric constant κ 3% low and 37% (76 cases); Tauc gap 13% low and 23% (31 cases, and 1 with no value). Over amorphous materials of all sorts, they were 1% high and 2% for 50 bond lengths, and 1% high and 13% for 53 coordination numbers. No formation energy or thermal conductivity was compared.", "properties": {"density": {"bar": "met", "least_change_taken_as_resolved": "12%"}, "Young's modulus": {"bar": "missed, with an error in a change of 21% (23% among films), against a bar of 11% and 64% for predicting no change", "least_change_taken_as_resolved": "26%"}, "refractive index": {"bar": "missed, with an error in a change of 4.1% among films, against a bar of 3.5% and 19% for predicting no change", "least_change_taken_as_resolved": "7%"}, "dielectric constant κ": {"bar": "missed, with an error in a change of 37% (45% among films), against a bar of 15% and 90% for predicting no change", "least_change_taken_as_resolved": "57%"}, "mean bond length": {"bar": "missed, with an error in a change of 2.7% among films, against a bar of 2% and 22% for predicting no change", "least_change_taken_as_resolved": "4%"}, "mean coordination number": {"bar": "missed, with an error in a change of 13% (15% among films), against a bar of 10% and 69% for predicting no change", "least_change_taken_as_resolved": "17%"}}}, "atoms_in_the_cell": {"Al": 11, "Ga": 11, "In": 18, "O": 60}, "density_g_per_cm3": 5.348, "youngs_modulus_gpa": 111.776, "mean_coordination": 4.8, "mean_bond_length_angstrom": 1.974, "formation_energy_ev_per_atom": -2.243, "static_dielectric_constant": 11.187, "refractive_index": 1.909, "bulk_modulus_gpa": 115.265, "shear_modulus_gpa": 41.758, "electronic_dielectric_constant": 3.511, "hse06_gap_between_levels_at_gamma_ev": 2.843, "failures": [], "structure_from_the_learned_potential": {"cubic_cell_side_angstrom": 10.836, "positions_angstrom": {"Al": [[3.869, 0.578, 10.317], [9.854, 1.945, 8.508], [7.491, 3.419, 3.781], [1.563, 2.988, 5.449], [5.809, 9.223, 10.042], [6.257, 6.373, 9.545], [5.008, 5.43, 6.809], [7.019, 1.428, 9.939], [3.709, 7.908, 8.19], [3.044, 0.299, 6.979], [8.652, 7.776, 0.17]], "Ga": [[0.515, 9.176, 5.902], [5.232, 3.561, 10.643], [10.245, 4.926, 9.184], [8.493, 7.007, 7.731], [0.916, 0.741, 10.767], [4.932, 2.286, 7.736], [8.963, 10.568, 0.493], [4.696, 7.28, 4.261], [6.997, 8.091, 2.243], [9.383, 1.752, 5.373], [7.419, 6.273, 4.863]], "In": [[2.974, 10.038, 3.858], [10.747, 8.365, 2.494], [0.668, 5.507, 1.091], [4.667, 2.351, 4.717], [1.527, 6.131, 7.515], [5.753, 9.652, 6.416], [8.429, 10.259, 7.912], [10.255, 2.273, 2.575], [7.96, 4.71, 0.923], [2.586, 8.468, 0.406], [8.317, 9.891, 4.156], [0.181, 8.492, 9.274], [4.301, 5.756, 1.761], [2.216, 2.891, 8.762], [2.793, 2.527, 2.151], [7.564, 3.891, 7.272], [5.941, 0.718, 2.065], [1.525, 6.03, 4.443]], "O": [[6.561, 9.838, 2.962], [3.921, 0.844, 2.997], [1.963, 10.407, 5.692], [9.417, 3.621, 8.214], [2.811, 3.036, 4.203], [1.937, 9.058, 2.374], [10.379, 9.296, 4.358], [8.354, 5.759, 6.378], [7.48, 10.636, 5.963], [8.981, 9.142, 1.751], [7.774, 7.826, 4.02], [8.032, 6.639, 9.573], [4.249, 9.754, 10.799], [1.375, 9.901, 10.28], [9.734, 1.094, 7.001], [2.56, 6.453, 0.851], [4.259, 3.737, 1.407], [3.49, 0.968, 8.643], [5.691, 6.584, 5.646], [8.654, 3.52, 2.484], [6.877, 8.464, 0.33], [7.419, 8.433, 7.431], [8.163, 6.654, 1.499], [4.458, 8.99, 4.824], [10.302, 6.576, 8.267], [0.123, 2.451, 4.627], [6.795, 4.997, 3.747], [2.568, 1.388, 0.377], [8.957, 1.006, 3.75], [10.621, 7.446, 0.344], [8.073, 3.069, 5.423], [3.631, 6.363, 7.31], [9.127, 9.253, 9.942], [3.452, 6.008, 3.789], [5.28, 7.393, 2.511], [7.499, 0.733, 0.741], [9.908, 4.635, 0.081], [4.192, 3.491, 9.05], [2.169, 7.721, 9.019], [2.168, 2.044, 6.813], [5.164, 7.753, 9.206], [1.268, 4.709, 9.046], [0.54, 1.838, 9.349], [5.687, 5.466, 0.095], [7.075, 3.259, 10.562], [4.617, 0.949, 6.29], [1.364, 4.66, 5.979], [10.368, 9.267, 7.441], [3.91, 9.483, 7.456], [5.034, 3.693, 6.357], [8.77, 0.991, 9.465], [10.443, 0.706, 1.165], [6.204, 2.285, 3.414], [6.447, 10.563, 9.115], [6.206, 5.348, 8.101], [0.997, 3.489, 1.845], [5.24, 1.534, 0.002], [0.212, 6.352, 2.96], [1.347, 7.513, 5.904], [6.671, 2.202, 8.22]]}}, "structure_relaxed_by_dft": {"cubic_cell_side_angstrom": 10.829, "positions_angstrom": {"Al": [[3.859, 0.579, 10.314], [9.835, 1.959, 8.519], [7.455, 3.427, 3.769], [1.552, 2.987, 5.46], [5.806, 9.225, 10.035], [6.264, 6.378, 9.556], [5.011, 5.427, 6.812], [7.008, 1.428, 9.942], [3.715, 7.902, 8.183], [3.041, 0.3, 6.979], [8.663, 7.773, 0.167]], "Ga": [[0.522, 9.169, 5.883], [5.232, 3.556, 10.636], [10.215, 4.946, 9.194], [8.484, 7.001, 7.711], [0.911, 0.739, 10.758], [4.925, 2.268, 7.738], [8.959, 10.572, 0.471], [4.714, 7.28, 4.257], [7.008, 8.092, 2.23], [9.347, 1.757, 5.371], [7.421, 6.257, 4.839]], "In": [[2.967, 10.014, 3.858], [10.734, 8.341, 2.481], [0.692, 5.492, 1.072], [4.652, 2.357, 4.722], [1.529, 6.125, 7.52], [5.747, 9.662, 6.417], [8.423, 10.261, 7.904], [10.246, 2.277, 2.586], [7.951, 4.712, 0.944], [2.59, 8.448, 0.41], [8.313, 9.887, 4.147], [0.188, 8.492, 9.253], [4.329, 5.734, 1.788], [2.214, 2.905, 8.771], [2.782, 2.514, 2.161], [7.542, 3.884, 7.27], [5.916, 0.714, 2.07], [1.54, 6.006, 4.438]], "O": [[6.561, 9.835, 2.957], [3.906, 0.834, 2.998], [1.964, 10.413, 5.689], [9.391, 3.63, 8.221], [2.795, 3.038, 4.207], [1.931, 9.049, 2.363], [10.378, 9.294, 4.334], [8.351, 5.738, 6.363], [7.475, 10.645, 5.954], [8.977, 9.125, 1.721], [7.793, 7.82, 4.016], [8.045, 6.622, 9.567], [4.251, 9.754, 10.802], [1.381, 9.889, 10.272], [9.692, 1.109, 7.014], [2.592, 6.427, 0.849], [4.244, 3.723, 1.407], [3.488, 0.967, 8.64], [5.705, 6.573, 5.647], [8.645, 3.523, 2.5], [6.879, 8.443, 0.308], [7.409, 8.435, 7.42], [8.177, 6.657, 1.505], [4.469, 8.994, 4.822], [10.302, 6.586, 8.247], [0.104, 2.467, 4.644], [6.75, 5.007, 3.693], [2.565, 1.399, 0.374], [8.948, 1.001, 3.738], [10.636, 7.435, 0.326], [8.027, 3.074, 5.41], [3.633, 6.357, 7.305], [9.128, 9.243, 9.914], [3.474, 5.985, 3.8], [5.276, 7.409, 2.495], [7.459, 0.693, 0.739], [9.895, 4.631, 0.103], [4.188, 3.503, 9.042], [2.175, 7.716, 9.014], [2.187, 2.052, 6.815], [5.164, 7.75, 9.206], [1.254, 4.716, 9.071], [0.541, 1.839, 9.331], [5.71, 5.463, 0.117], [7.083, 3.243, 10.575], [4.617, 0.939, 6.279], [1.363, 4.656, 5.996], [10.365, 9.279, 7.424], [3.9, 9.481, 7.458], [5.046, 3.691, 6.358], [8.77, 0.996, 9.492], [10.436, 0.712, 1.175], [6.174, 2.293, 3.4], [6.445, 10.555, 9.093], [6.206, 5.354, 8.109], [0.994, 3.485, 1.852], [5.233, 1.534, 10.817], [0.238, 6.335, 2.945], [1.355, 7.501, 5.891], [6.672, 2.192, 8.228]]}}, "run_times": ["melt and quench on the learned potential PET-MAD-S 1.6 (with VASP's single points, to correct its pressure), 6 runs (100 atoms): 3,526 to 5,759 s each on 16 vCPUs (AMD EPYC).", "r²SCAN+rVV10 relaxation in VASP, 6 runs (100 atoms): 935 to 8,832 s each on 16 vCPUs (AMD EPYC, Intel Xeon).", "r²SCAN response to a field in VASP, 4 runs (100 atoms): 2,094 to 2,925 s each on 16 vCPUs (AMD EPYC).", "r²SCAN+rVV10 force constants in VASP, 4 runs (100 atoms): 2,386 to 3,925 s each on 16 vCPUs (AMD EPYC).", "r²SCAN+rVV10 elastic constants in VASP, 6 runs (100 atoms): 2,307 to 12,705 s each on 16 vCPUs (AMD EPYC, Intel Xeon).", "HSE06 levels in VASP, 4 runs (100 atoms): 287 to 360 s each on 16 vCPUs (AMD EPYC).", "r²SCAN optical spectrum in VASP, 4 runs (100 atoms): 1,172 to 2,457 s each on 16 vCPUs (AMD EPYC, Intel Xeon)."]}